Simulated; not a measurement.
{"formula": "FeS2", "space_group": "Pnnm", "property": "point defect", "of": {"defect": "P on S's site"}, "method": {"name": "HSE06 supercell at one k-point, with the atoms held where r²SCAN left them after a search in PBEsol, and corrected for its size", "program": "VASP 6.6.1, with our DFT code for the band gap and the permittivities, our DFT code for the step to the valence-band top, and pydefect 0.10.1 for the correction", "known_error": "Only two deep acceptors' levels were checked, which were 0.06 and 0.13 eV deeper than measured. Any check of this hybrid's levels against measurement, here or in the notes, used r²SCAN's step from the supercell's highest filled level to the valence-band top. None was repeated with the hybrid's own step, which is used here. That step is calculated in our DFT code, and is taken to be the same in VASP."}, "notes": ["Charges from +1 to −1 were calculated, in a supercell of 60 atoms whose images lie 9.7 Å apart. There, at one mean-value k-point, away from Γ, VASP relaxed eight defect structures with PBEsol, and then, with r²SCAN, the best at each charge that the defect held. A relaxation stops, often at its first step in the second functional, once it is predicted to gain under 4 meV more in the first or 8 meV in the second, and that gain is counted. One that runs out of steps may have up to 50 meV left. The size correction (after Kumagai and Oba) uses a static permittivity of 16 to 20 by axis.", "This method has missed carriers that trap themselves on low-spin Co in its oxides, so it may miss one on Fe here, and a level near a band edge may in truth be deeper.", "Only the nearest neighbours are listed, so longer bonds may be left out.", "The remaining notes are on the crystal's structure and ground state.", "The gap in r²SCAN is typically 20 to 30% too narrow, by our tests."], "caution": "Some of these results are doubtful; see the notes after them.", "structure": {"cell": {"a": 4.431, "b": 5.401, "c": 3.379}, "sites": [["Fe", "2a", 0, 0, 0], ["S", "4g", 0.201, 0.3778, 0]], "relaxed_in": "r²SCAN", "starting_structure": "a measured one from the Crystallography Open Database"}, "values": {"host_band_gap_eV": 2.24, "stable_charges": [1, 0, -1], "transition_levels": [{"charges": "+1/0", "above_valence_band_eV": null, "below_conduction_band_eV": null}, {"charges": "0/-1", "above_valence_band_eV": 0.99, "below_conduction_band_eV": 1.25}]}, "ground_state": {"method": "r²SCAN", "program": "our DFT code", "energy_above_hull_meV_per_atom": 0, "magnetic_order": "none"}, "notes_on_the_results": {"notes": ["VASP then ran HSE06 on three of the defect's structures and on the perfect cell, with the atoms held. Those are the states that were stable in r²SCAN or might become so, and the hybrid hasn't tested any other charge. The valence-band top is the perfect cell's highest level, moved by HSE06's own step from its k-point to the true top, and the gap of 2.2 eV is HSE06's by our DFT code. The step from the perfect cell's highest filled level to the valence-band top is 0.39 eV, by two HSE06 runs in our DFT code on r²SCAN's structures: the perfect supercell at its one k-point, and the crystal's own cell on a k-mesh. Having only one k-point shifts that level, usually downwards through the exact exchange, and counting the step from it cancels that error.", "As the Fermi level rises through the gap, the defect's charge goes from +1 to 0, then −1. (0/−1) lies 0.99 eV above the valence-band top and 1.25 eV below the conduction-band bottom.", "At a charge of −1, it has 1 S at 2.17 Å and 3 Fe at 2.25 Å, where S had 1 S at 2.22 Å and 3 Fe at 2.24 Å. At a charge of 0, with one unpaired electron and 76% of the atoms' spin on one Fe, it has 1 S at 2.15 Å and 3 Fe at 2.19 to 2.24 Å, where S had 1 S at 2.22 Å and 3 Fe at 2.24 Å. At a charge of +1, it has 1 S at 2.14 Å and 3 Fe at 2.15 to 2.25 Å, where S had 1 S at 2.22 Å and 3 Fe at 2.24 Å.", "At a charge of +1, HSE06 leaves a force of 0.9 eV/Å, net of any in the perfect cell, on an atom, so that state might gain up to some tenths of an eV by relaxing.", "The level (+1/0) lies so near the valence-band top that the charge +1 may not be stable. HSE06 may make the gap of a non-magnetic compound of Fe far too wide, as it does pyrite's by over 1 eV, so levels may lie nearer one edge or both than is given.", "With two or more holes, this defect may have a lower structure than the search found, since the atoms around it can then bond or move in more ways than were tried. So the values that this is likeliest to change aren't given, and the others are for the structures that were found."]}, "run_times": {"this_property": ["Our DFT code, r²SCAN single point (6 atoms, 120 k-points): 3 s on 4 vCPUs (Intel Xeon 6975P-C).", "Our DFT code, HSE06 single point with band energies (6 atoms, 250 k-points, bands at 10 k-points): 1.9 min on 16 vCPUs (Intel Xeon).", "Our DFT code, r²SCAN single point with band energies (6 atoms, 324 k-points, bands at 4 k-points): 12 s on 4 vCPUs (AMD EPYC 7R43).", "Our DFT code, r²SCAN DFPT Γ-point phonons, permittivity and Born charges with their ground state (6 atoms, 200 k-points, further k-points of its own for the field's response): 47 s on 4 vCPUs (Intel Xeon Platinum 8275CL).", "pydefect, finite-size charge corrections, 10 runs: 2 to 3 s each on 4 vCPUs, summing to 22 s.", "Our DFT code, HSE06 single point of the perfect supercell for the step to the valence-band top (60 atoms, 1 k-point): 30 s on 16 vCPUs (Intel Xeon).", "Our DFT code, HSE06 single point with band edges for the step to the valence-band top (6 atoms, 240 k-points): 13 s on 16 vCPUs (Intel Xeon).", "Its runs, timed or not, include those on the perfect crystal, and the semilocal search for the defect's structures."]}}